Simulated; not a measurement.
{"formula": "Y4Bi3Te", "space_group": "I4/mmm", "property": "optical response and colour of a metal", "method": {"name": "r²SCAN+rVV10", "program": "dft", "known_error": "In our tests on 21 metals, its reflectance near 633 nm missed the measured one by 4 percentage points in the median, but by 19 to 28 in copper, TiN and AuAl₂, and in an earlier test by 38 in VN."}, "notes": ["The spectrum is that of independent particles, without local fields or spin–orbit coupling. The free electrons' damping isn't calculated, but taken as 0.1 eV. The transitions between bands are smeared by 0.1 eV, and their lifetimes, which would smooth peaks and dips, are left out.", "A reflectance is a flat surface's at normal incidence, and the colour is that of its mirror reflection in daylight. They and ε are means over polarisations. The film is free-standing and has that mean ε, and the sunlight is AM1.5G. The sphere is far smaller than the wavelength, and a value for a range is a mean over photon energy.", "The lowest plasmon is taken as the first energy at which ε₁ rises through zero with an ε₂ under 2, or under 5 if that zero is sharp. The strongest peak of energy loss can lie far higher."], "structure": {"cell": {"a": 6.257, "c": 12.502}, "sites": [["Y", "4c", 0, 0.5, 0], ["Y", "4e", 0, 0, 0.2481], ["Bi", "2a", 0, 0, 0], ["Bi", "4d", 0, 0.5, 0.25], ["Te", "2b", 0, 0, 0.5]], "relaxed_in": "r²SCAN+rVV10", "starting_structure": "a calculated one from the Alexandria database"}, "values": {"unscreened_plasma_energy_of_free_electrons_eV": 3.36, "least_unscreened_plasma_energy_over_polarisations_eV": 3.25, "polarisation_of_plasmon_and_onset": "none, as they are those of the mean ε", "lowest_plasmon_eV": 0.87, "interband_onset_eV": null, "width_of_clear_window_above_plasmon_eV": 0.0, "reflectance_percent": {"450 nm": 39, "550 nm": 39, "633 nm": 37, "650 nm": 37}, "permittivity_at_633_nm": {"ε1": 11, "ε2": 9.6}, "interband_ε2": {"0.5 eV": 3.7, "0.75 eV": 1.1, "1 eV": 2.8, "1.25 eV": 5.8, "1.5 eV": 7.0, "2 eV": 9.7, "3 eV": 12, "5 eV": 9.3}, "colour_CIELAB": {"L*": 68, "a*": -1, "b*": -1, "C*": 1}, "sunlight_absorbed_by_an_opaque_piece_percent": 61, "daylight_through_a_10_nm_film_percent": 36, "width_of_hyperbolic_range_eV": 0.0, "absorption_of_a_small_sphere_in_water_um2_per_um3": {"400 to 700 nm": 11, "700 to 1350 nm": 5.2}, "mean_interband_ε2_from_800_to_2500_nm": 3.8}, "ground_state": {"method": "r²SCAN+rVV10", "program": "dft", "energy_above_hull_meV_per_atom": 0, "magnetic_order": "none"}, "notes_on_the_results": {"notes": ["The free electrons' plasma energy is 3.36 eV (3.4 across c and 3.2 along c). With the transitions between bands, the lowest plasmon lies at 0.87 eV, where the mean ε₁ rises through zero and ε₂, with the free electrons' part, is 3.6. With such a loss a zero counts only if its width is under a fifth of its energy, and this one's width is 0.17 eV, which depends on the assumed damping. By axis, the lowest plasmons are: 0.86 eV across c and none under 8 eV (a zero at 0.89 eV is too damped) along c.", "Up to 8 eV, the mean ε₂ of the transitions between bands has a local peak of 12 at 3.9 eV. It is already over 1 at 0.3 eV, the lowest energy that is looked at, so no onset is given. It is over 1 at the plasmon, so no clear window, in which it would stay under 1, opens there.", "Between 0.5 and 5 eV, a small sphere of it in water absorbs with its most prominent peak at 0.80 eV, where its cross-section for each volume is 25 μm² per μm³ and ε is −3.3 + 3.1i for the polarisation that absorbs most. By 5 eV that cross-section has risen further, to 54. The sphere's plasmon needs ε₁ near −3.5 and a small ε₂.", "From 4.74 eV to 4.90 eV, ε₁ is negative for one polarisation and positive for another. But to count as hyperbolic it has to be larger in size than ε₂ in both, and no such range is 0.05 eV wide. Within that stretch it comes nearest at 4.84 eV, where ε is −1.4 + 9.7i across c and 0.15 + 10i along c."]}, "run_times": {"this_property": ["r²SCAN+rVV10 single point with independent-particle optics (8 atoms, 245 k-points, 87 empty bands): 22 min on 4 vCPUs (AMD EPYC)."]}}